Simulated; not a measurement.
{"formula": "BaCaTi2O6", "space_group": "Amm2", "property": "Pockels effect", "method": {"name": "r²SCAN perturbation theory for χ⁽²⁾, the Raman tensors, the Born charges and the vibrations at Γ, in a clamped cell at 0 K and at low optical frequency", "program": "The DFT code, with our own scripts for combining those by Veithen, Gonze and Ghosez's formula", "known_error": "In our tests on ten bulk crystals with gaps over 1.5 eV in r²SCAN, a main entry was typically 16% from the measured one and 0.6 to 1.3 times it, but three or four times off against films of AlN and GaN, and other entries were rougher."}, "notes": ["r is in Voigt's notation, with x, y and z along a, b and c. Symmetry gives the entries that aren't listed, and all change sign in the inverted crystal.", "Each largest value is over all polarisations of the light and directions of the field. The field's sense, which isn't given, is the one that makes r positive, and its parts' signs follow that.", "A field E changes the refractive index n by −n³rE/2.", "The remaining notes are on the crystal's structure and ground state.", "The gap in r²SCAN is typically 20 to 30% too narrow, by our tests."], "values": {"largest_r_pm_per_V": 17.3, "largest_n3r_pm_per_V": 177, "largest_n3r_over_the_permittivity_along_the_field_pm_per_V": 6.3, "of_the_largest_r": {"light_polarised": "at θ = 46° from z and φ = 90° from x", "field": "at θ = 74° from z and φ = 90° from x", "electrons_part_pm_per_V": 2.41, "ions_part_pm_per_V": 14.9, "clamped_permittivity_along_the_field": 38.6, "vibrations_that_give_most": [{"frequency_cm-1": 250, "part_pm_per_V": 5.57, "kinetic_energy": "44% on Ca, 40% on O and 14% on Ti"}, {"frequency_cm-1": 210, "part_pm_per_V": 4.85, "kinetic_energy": "53% on O, 27% on Ti and 18% on Ca"}, {"frequency_cm-1": 288, "part_pm_per_V": 1.54, "kinetic_energy": "77% on O and 17% on Ti"}]}, "of_the_largest_n3r": {"light_polarised": "at θ = 49° from z and φ = 0° from x", "field": "at θ = 73° from z and φ = 0° from x", "refractive_index": 2.18, "r_pm_per_V": 17.1, "electrons_part_pm_per_V": 2.51, "ions_part_pm_per_V": 14.6, "vibrations_that_give_most": [{"frequency_cm-1": 238, "part_pm_per_V": 9.95, "kinetic_energy": "67% on O and 32% on Ti"}, {"frequency_cm-1": 290, "part_pm_per_V": 1.7, "kinetic_energy": "82% on O and 17% on Ti"}]}, "of_the_largest_n3r_over_the_permittivity": {"light_polarised": "at θ = 57° from z and φ = 5° from x", "field": "at θ = 25° from z and φ = 5° from x", "refractive_index": 2.199, "r_pm_per_V": 11.4, "electrons_part_pm_per_V": 2.12, "ions_part_pm_per_V": 9.27, "clamped_permittivity_along_the_field": 19.2, "vibrations_that_give_most": [{"frequency_cm-1": 238, "part_pm_per_V": 4.07, "kinetic_energy": "67% on O and 32% on Ti"}, {"frequency_cm-1": 679, "part_pm_per_V": 1.52, "kinetic_energy": "84% on O and 16% on Ti"}]}, "r_pm_per_V": {"r42": -16.6, "r51": -16.5, "r23": -6.78, "r13": -6.58, "r33": -2.88}, "electrons_parts_pm_per_V": {"r42": -2.24, "r51": -2.32, "r23": -1.97, "r13": -2.02, "r33": 0.2}, "ions_parts_pm_per_V": {"r42": -14.3, "r51": -14.2, "r23": -4.81, "r13": -4.56, "r33": -3.08}, "refractive_indices_for_light_polarised": {"along a": 2.249, "along b": 2.241, "along c": 2.097}}, "structure": {"cell": {"a": 3.828, "b": 7.652, "c": 8.689}, "sites": [["Ba", "2a", 0, 0, 0], ["Ca", "2a", 0, 0, 0.4378], ["Ti", "4e", 0.5, 0.2386, 0.7302], ["O", "2b", 0.5, 0, 0.2481], ["O", "2b", 0.5, 0, 0.7929], ["O", "4d", 0, 0.2444, 0.271], ["O", "4e", 0.5, 0.213, 0.5264]], "relaxed_in": "r²SCAN", "starting_structure": "a calculated one, made by putting other elements into a structure from the Materials Project or the Crystallography Open Database and relaxing it with the learned potential PET-OMat"}, "ground_state": {"method": "r²SCAN", "program": "dft", "energy_above_hull_meV_per_atom": 31, "magnetic_order": "none"}, "notes_on_the_results": {"notes": ["The electrons' response keeps r²SCAN's own gap, which is about 2.5 eV on its k-mesh, though a mesh can miss the band edges. The cell is clamped, as above its acoustic resonances, so the part that a piezoelectric strain adds is left out."]}, "run_times": {"this_property": ["r²SCAN DFPT Raman tensors and χ⁽²⁾ with their ground state (10 atoms, 36 k-points, 200-point k-mesh for the density and further k-points of its own for the field's response): 67 s on 16 vCPUs (Intel Xeon).", "r²SCAN DFPT Γ-point phonons, permittivity and Born charges with their ground state (10 atoms, 72 k-points, further k-points of its own for the field's response): 22 s on 16 vCPUs (AMD EPYC).", "Together these used 24 vCPU-minutes."]}}